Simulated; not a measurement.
{"formula": "Zr3Fe", "space_group": "Immm", "property": "orbital make-up of the electronic states", "method": {"name": "r²SCAN, with Löwdin's projections of the states", "program": "our DFT code", "known_error": "In our tests on 61 crystals, our DFT code and VASP agreed within 0.05 eV on a centre and 1 point on a share nine times in ten, but another choice of orbitals often changes a share by 10 to 60% of itself, and typically moves a centre by 0.1 eV, or by 0.3 for an early metal's d and 0.7 for a metal's p."}, "notes": ["Our DFT code projects the states on free atoms' orbitals, made orthogonal by Löwdin's method, and our own script averages over energy, so counts and shares are approximate.", "A shell's centre is the mean energy of the middle 80% of its filled states, over all its element's atoms, and its marks are the means around their 10% and 90% points. Its count includes its share of the bonds, so a formally empty shell has one too.", "Energies are from the Fermi level, and states are counted down to −12 eV, or −17 for Zr 4d. A shell may have gaps between its marks, so its centre is a mean and needn't be a level. Weight in a distant band can pull a mark far out, and the centre too.", "Densities of states are of both spins, and are converged to about 5%, except beside narrow peaks and in dips. Those at the Fermi level are averaged over about 0.1 eV, so beside a steep edge they take in its tail.", "The rest of the states lies in shells that aren't named, such as most elements' outer s, or in no orbital, as between the atoms. Most metals' empty p shells aren't projected on, so their neighbours' counts and shares take in part of that weight.", "The remaining notes are on the crystal's structure and ground state.", "r²SCAN puts the magnetic metals Cr, Fe and Co too low in energy beside many of their compounds, so one that has been made can seem unstable, most of all where that element is among its competing phases.", "r²SCAN can give a metal moments that are too large, or that the real one lacks, and can choose the wrong order."], "caution": "The crystal's structure or ground state is in some doubt; see the notes after the results.", "values": {"filled_shells": {"Zr 4d": {"electrons_per_atom": 3.1, "centre_eV": -1.77, "lower_mark_eV": -3.2, "upper_mark_eV": -0.4}, "Fe 3d": {"electrons_per_atom": 6.9, "centre_eV": -1.88, "lower_mark_eV": -3.1, "upper_mark_eV": -0.7}}, "states_at_the_fermi_level_per_eV_per_atom": 0.85, "mean_states_per_eV_per_atom_in_ranges_from_the_fermi_level": {"−1.5 to 0 eV": 1.17, "−0.3 to 0 eV": 0.85, "0 to 0.3 eV": 0.91, "0 to 1.5 eV": 1.07}, "shares_at_the_fermi_level_percent": {"Zr 4d": 74, "Fe 3d": 13, "the rest": 13}, "states_at_the_fermi_level_per_eV_per_atom_of_its_element": {"Zr 4d": 0.85, "Fe 3d": 0.45}}, "structure": {"cell": {"a": 3.334, "b": 4.864, "c": 9.847}, "sites": [["Zr", "2a", 0, 0, 0], ["Zr", "4j", 0.5, 0, 0.2905], ["Fe", "2c", 0.5, 0.5, 0]], "relaxed_in": "r²SCAN", "starting_structure": "a guess, made by putting other elements into a known structure and scaling its cell"}, "ground_state": {"method": "r²SCAN", "program": "our DFT code", "energy_above_hull_meV_per_atom": 114, "magnetic_order": "antiferromagnetic"}, "notes_on_the_results": {"notes": ["Within 1.5 eV of the Fermi level the density of states, per eV and atom and averaged over about 0.1 eV, is highest (1.65) at −1.15 eV. Within 1.5 eV of the Fermi level it is lowest (0.78) at −0.35 eV.", "The remaining notes are on the crystal's structure and ground state.", "Another structure of this formula, a measured one (COD 1527778) in space group Cmcm, lies 34 meV per atom below the crystal."]}, "run_times": {"this_property": ["Our DFT code, r²SCAN single point with density of states (8 atoms, 308 k-points, 1,960-point k-mesh for the density of states, spin-polarised): 89 s on 16 vCPUs (Intel Xeon)."]}}